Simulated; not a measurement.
{"formula": "Mn2SnO4", "space_group": "Pbam", "property": "refractive index and optical absorption", "method": {"name": "r²SCAN+U by independent particles, moved to HSE06's gap, without excitons, local fields, phonons or spin–orbit coupling", "program": "dft", "known_error": "We have no test on magnets, and in our tests on 54 other crystals with direct gaps over 1.2 eV, it missed the refractive index measured below the gap by 3% on average."}, "notes": ["In a magnet one shift for all transitions is crude, and those within an ion's own shell, which colour many such crystals, are missing.", "The onsets share the error of HSE06's gap. In our tests on eight chalcogenides of divalent manganese, HSE06 missed the measured gap by 0.3 eV on average, and was about 1 eV too narrow in the one oxide.", "The remaining notes are on the crystal's structure and ground state.", "In our tests on oxides of divalent Mn or Ni, the gap in r²SCAN with a U was mostly too narrow, by up to 1.8 eV.", "r²SCAN+U can choose the wrong magnetic order, or give one to a crystal that really has none."], "caution": "Some of these results are doubtful; see the notes after them.", "structure": {"cell": {"a": 5.352, "b": 9.669, "c": 3.121}, "sites": [["Mn", "4g", 0.0553, 0.3209, 0], ["Sn", "2b", 0, 0, 0.5], ["O", "4g", 0.2452, 0.0431, 0], ["O", "4h", 0.1485, 0.8039, 0.5]], "relaxed_in": "r²SCAN+U (U = 1.7 eV on Mn)", "starting_structure": "a calculated one from the Alexandria database"}, "values": {"refractive_index_at_long_wavelengths": 2.0, "electronic_permittivity": 4.01, "refractive_index_at_589_nm": 2.05, "refractive_index_at_589_nm_by_polarisation": {"along a": 2.06, "along b": 2.04, "along c": 2.05}, "birefringence_at_long_wavelengths": 0.024, "birefringence_at_589_nm": 0.021, "abbe_number": null, "onset_of_direct_absorption_at_1_per_μm_eV": 3.31, "onset_above_band_gap_eV": 1.35, "onset_of_direct_absorption_at_10_per_μm_eV": 4.86, "direct_absorption_at_589_nm_per_μm": 0.015, "efficiency_of_an_ideal_solar_cell_0.5_μm_thick_by_direct_absorption_percent": 2.4}, "ground_state": {"method": "r²SCAN+U", "program": "dft", "energy_above_hull_meV_per_atom": 8, "magnetic_order": "antiferromagnetic"}, "notes_on_the_results": {"notes": ["Every transition is moved up by 0.87 eV, which makes the least direct gap 1.97 eV, as in HSE06. That is also its band gap.", "The transition across r²SCAN+U's least direct gap is forbidden or nearly so: its Kane energy 2|p|²/m is under 0.01 eV. The first transition at that point whose mean Kane energy is 1 eV or more lies 2.10 eV higher.", "Direct absorption that is under 1 per μm, but can still matter in a thick piece, begins at the least direct gap of 1.97 eV.", "Some polarisation reaches 1 per μm at 3.13 eV, and at 3.84 eV all of them do, a spread of 0.71 eV. By axis, it is first reached at 3.84 eV along a, 3.13 eV along b and 3.75 eV along c.", "Up to 9 eV, the mean ε₂, smoothed by 0.1 eV, has a peak of 4.6 at 8.4 eV.", "Light of 589 nm lies above the direct gap, so the index there is the real part of a complex one, which we haven't tested and which can change fast with the wavelength. The mean index rises by 0.0382 from 656 to 486 nm, for an Abbe number of 27.5, which doesn't count, since the crystal absorbs at or near those wavelengths.", "Sunlight (AM1.5G) offers 15.4 mA/cm² above the band gap of 1.97 eV, of which a film 500 nm thick on a mirror, with no reflection at its front, absorbs 1.6. With only the radiative loss of a perfect absorber with that gap, a film's efficiency would be 2.4%.", "The remaining notes are on the crystal's structure and ground state.", "The crystal lies 8 meV per atom above another structure of this formula, one from the Materials Project in space group Imma.", "In rougher runs, whose k-points may differ, another magnetic order lies only 1.7 meV per Mn above the one that is given, and has a gap in r²SCAN+U that is about 0.8 eV wider."]}, "run_times": {"this_property": ["HSE06 single point with band energies (28 atoms, 24 k-points, bands at 2 k-points, spin-polarised): 97 s on 16 vCPUs (Intel Xeon).", "r²SCAN+U single point with independent-particle optics (28 atoms, 120 k-points, 251 bands, k·p interpolation between the k-points, spin-polarised): 89 s on 16 vCPUs (AMD EPYC).", "r²SCAN+U single point with independent-particle optics (28 atoms, 120 k-points, 1 k-point for the optics, 75 empty bands, spin-polarised): 56 s on 16 vCPUs (Intel Xeon).", "Together these used 65 vCPU-minutes."]}}